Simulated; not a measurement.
{"formula": "BaYCuSe3", "space_group": "Cmcm", "property": "electric field gradients and quadrupole couplings", "method": {"name": "r²SCAN+rVV10", "program": "dft", "known_error": "In our tests on 74 crystals, 83 quadrupole couplings of various elements lay typically 10% from the measured ones, and within 25% four times in five, though small ones can be far off."}, "notes": ["The gradients are for atoms at rest. Vzz is the tensor's principal value of largest size. A coupling is the size of eQVzz/h, for the isotope's tabulated quadrupole moment Q (Stone, IAEA, INDC(NDS)-0833, 2021). A site's number counts its element's sites in the structure's order.", "The remaining notes are on the crystal's structure and ground state.", "r²SCAN+rVV10 puts Cu's and Ag's filled d levels too high, so such a compound's gap is typically 0.6 to 1.1 eV too narrow, and can close."], "caution": "Some of these results are doubtful; see the notes after them.", "structure": {"cell": {"a": 4.147, "b": 13.908, "c": 10.593}, "sites": [["Ba", "4c", 0, 0.2538, 0.25], ["Y", "4a", 0, 0, 0], ["Cu", "4c", 0, 0.533, 0.25], ["Se", "4c", 0, 0.9321, 0.25], ["Se", "8f", 0, 0.3649, 0.5617]], "relaxed_in": "r²SCAN+rVV10", "starting_structure": "a calculated one from the Materials Project"}, "values": {"sites": {"Ba": {"Vzz_1e21_V_per_m2": 1.65, "asymmetry": 0.35, "isotope": "137Ba", "quadrupole_coupling_size_MHz": 9.44, "highest_NQR_line_MHz": 4.81}, "Y": {"Vzz_1e21_V_per_m2": 1.11, "asymmetry": 0.43}, "Cu": {"Vzz_1e21_V_per_m2": -1.02, "asymmetry": 0.68, "Vzz_axis": "along c", "isotope": "63Cu", "quadrupole_coupling_size_MHz": 5.42, "highest_NQR_line_MHz": 2.91}, "Se1": {"Vzz_1e21_V_per_m2": -8.56, "asymmetry": 0.94}, "Se2": {"Vzz_1e21_V_per_m2": 9.07, "asymmetry": 0.06}}}, "ground_state": {"method": "r²SCAN+rVV10", "program": "dft", "energy_above_hull_meV_per_atom": 0, "magnetic_order": "none"}, "notes_on_the_results": {"notes": ["By Löwdin's projections, Cu's d orbitals hold 9.80 electrons, and dxy + dx²−y² − (dxz + dyz)/2 − dz² is +0.02, with z along the axis of Vzz. These counts move charge from anions to cations, so they compare only between sites with like neighbours, and to about 0.03 electron. A positive imbalance makes Vzz more positive, but uneven p orbitals, which aren't counted, often outweigh it.", "Where the asymmetry is near 1, Vzz's sign and axis say little."]}, "run_times": {"this_property": ["r²SCAN+rVV10 single point with electric field gradients (12 atoms, 144 k-points): 20 s on 4 vCPUs (AMD EPYC).", "r²SCAN+rVV10 single point (12 atoms, 144 k-points): 28 s on 4 vCPUs (AMD EPYC).", "Together these used 3.2 vCPU-minutes."]}}